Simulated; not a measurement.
{"formula": "Cs4RbK3H8", "space_group": "R-3m", "property": "spin–orbit splittings at the band edges", "method": {"name": "r²SCAN with spin–orbit coupling", "program": "dft", "known_error": "In our tests on 11 semiconductors with no atom heavier than tellurium, r²SCAN's split-off energies were typically 5% under the measured ones (in Carrier and Wei, arXiv:cond-mat/0403409), while its gaps are usually too narrow, and its spin splittings have had only one test against measurement (Sakano et al., arXiv:1205.3005)."}, "notes": ["The bands, and so the gap, were made self-consistent with spin–orbit coupling, with no atom moved.", "The crystal has an inversion, which with time reversal keeps every level twofold, so no band's spins are split.", "The remaining notes are on the crystal's structure and ground state.", "The gap in r²SCAN+rVV10 is typically 20 to 30% too narrow, by our tests."], "structure": {"cell": {"a": 8.406, "c": 21.124}, "sites": [["Cs", "3a", 0, 0, 0], ["Cs", "9e", 0.5, 0, 0], ["Rb", "3b", 0, 0, 0.5], ["K", "9d", 0.5, 0, 0.5], ["H", "6c", 0, 0, 0.241], ["H", "18h", 0.1639, 0.8361, 0.0914]], "relaxed_in": "r²SCAN+rVV10", "starting_structure": "a calculated one from the Alexandria database"}, "values": {"r²SCAN_gap_without_the_coupling_eV": 2.81, "r²SCAN_gap_with_the_coupling_eV": 2.8, "valence_top_at": "Γ", "conduction_bottom_at": "Γ", "valence_spin_splitting_meV": 0, "valence_spin_splitting_coefficient_α_eV_Å": 0, "conduction_spin_splitting_meV": 0, "conduction_spin_splitting_coefficient_α_eV_Å": 0}, "ground_state": {"method": "r²SCAN+rVV10", "program": "dft", "energy_above_hull_meV_per_atom": 18, "magnetic_order": "none"}, "notes_on_the_results": {"notes": ["Without the coupling, neither edge is a threefold level that lies clear of the other bands, so no split-off energy is given."]}, "run_times": {"this_property": ["r²SCAN single point, 2 runs (16 atoms): 4 s (3×3×3 k-mesh) and 7 s (98 k-points) on 4 vCPUs (AMD EPYC).", "r²SCAN single point with band energies (16 atoms, 3×3×3 k-mesh, bands at 35 k-points): 7 s on 16 vCPUs (Intel Xeon).", "r²SCAN single point with band energies (16 atoms, 3×3×3 k-mesh, bands at 3 k-points): 4 s on 4 vCPUs (AMD EPYC).", "r²SCAN+SOC single point with band energies (16 atoms, 3×3×3 k-mesh, with a search for the band edges over many further k-points): 9 s on 16 vCPUs (Intel Xeon).", "Together these used 5.3 vCPU-minutes."]}}